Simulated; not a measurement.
{"formula": "Ca2Ir2O7", "space_group": "Fd-3m", "property": "plasma frequency and Fermi velocity", "method": {"name": "r²SCAN", "program": "The DFT code and BoltzTraP2 26.3.1", "known_error": "In our tests on 28 metals, its plasma frequencies missed the measured ones by 13% in the median and were mostly too high, most of all in the magnets Fe and FeSn, at 1.7 and 2.6 times the measured."}, "notes": ["BoltzTraP2 interpolated the bands from 1469 irreducible k-points. The sums over the Fermi surface are at 300 K, without spin–orbit coupling. The plasma frequency is Drude's, unscreened. All electrons are taken to have one mean free path λ, which isn't calculated. Correlations that make electrons heavier are left out.", "These are the figures of the magnetic order that is given, and can change much with that order.", "The remaining notes are on the crystal's structure and ground state.", "Without a U, r²SCAN can turn an insulating oxide or halide with moments into a metal.", "r²SCAN can give a metal moments that are too large, or that the real one lacks, and can choose the wrong order."], "caution": "The crystal's structure or ground state is in some doubt; see the notes after the results.", "structure": {"origin_choice": 2, "cell": {"a": 10.189}, "sites": [["Ca", "16c", 0, 0, 0], ["Ir", "16d", 0.5, 0.5, 0.5], ["O", "8a", 0.125, 0.125, 0.125], ["O", "48f", 0.4279, 0.125, 0.125]], "relaxed_in": "r²SCAN", "starting_structure": "a calculated one from the Alexandria database"}, "values": {"plasma_frequency_eV": 2.23, "rms_fermi_velocity_1e5_m_per_s": 2.35, "resistivity_times_mean_free_path_1e-16_ohm_m2": 24.5, "spin_polarisation_of_current_percent": -31}, "ground_state": {"method": "r²SCAN", "program": "dft", "energy_above_hull_meV_per_atom": 0, "magnetic_order": "ferromagnetic"}, "notes_on_the_results": {"notes": ["The mean plasma frequency is 1.31 eV for the majority spin and 1.80 eV for the minority spin, which add in squares. In these sums the two spins have 0.10 and 0.32 states per eV and atom, with root-mean-square velocities of 2.85 and 2.17 × 10⁵ m/s. With one relaxation time, the current's spin polarisation is 31%, in favour of the minority spin.", "The remaining notes are on the crystal's structure and ground state.", "The moments vanish in a run with spin–orbit coupling, so the magnetic order that is given may exist only without it."]}, "run_times": {"this_property": ["r²SCAN single point with band energies, 12 runs (22 atoms, 7×7×7 k-mesh, spin-polarised): from 29 s (bands at 44 k-points) to 65 s (bands at 490 k-points) on 16 vCPUs (AMD EPYC), summing to 8.9 min.", "BoltzTraP2, band interpolation and Boltzmann transport, 5 runs (22 atoms): from 6 s (19 bands, 44 irreducible k-points) to 24 s (20 bands, 1,469 irreducible k-points) on 4 vCPUs (Intel Xeon), summing to 57 s.", "Together these used 2.5 vCPU-hours."]}}